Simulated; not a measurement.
{"reaction": "Mg(guan)2 → Mg(guan) + guan", "what": "Loss of guan from bis(N,N'-diisopropyl-2-dimethylamidoguanidinato)magnesium as a radical, in the gas", "ligands": {"guan": "N,N'-diisopropyl-2-dimethylamidoguanidinato"}, "about": "Each species is calculated as one uncharged molecule in vacuum, in its lowest form found, whatever its form in a real solid, liquid or vapour. Molecules are chosen to fill series, and some have never been made.", "series": ["Loss of guan from M(guan)2 as a radical, in the gas", "Loss of X from MgX2 as a radical, in the gas"], "method": {"program": "The DFT code, in Gaussian basis sets, with all electrons and scalar relativity (X2C).", "structures": "Shapes, conformers and spins were searched with the learned potential OrbMol-v2. The lowest few of each spin were then relaxed in PBE0-D3(BJ), which also gave the harmonic vibrations. That used x2c-TZVPPall on C and H, and the energies' basis on other atoms.", "energies": "Single points on those structures, each with a search for lower electronic states, in x2c-TZVPPall (quadruple zeta from K on) with added diffuse functions, and with no counterpoise correction. Open shells are unrestricted, and so is a singlet where that lowers it. Each species has the spin that is lowest in ωB97M-V, which is the main method. ωB97M(2) is a double hybrid.", "thermal_terms": "An ideal gas at 1 bar, of rigid rotors with PBE0-D3(BJ)'s unscaled harmonic vibrations. The entropy of modes under about 100 cm⁻¹ is damped by Grimme's formula. Only one conformer counts, so entropies and free energies of floppy molecules are rough. All the methods share these terms, and the spin–orbit shift.", "charges_and_bond_orders": "Intrinsic charges and spin populations come from the DFT code's own form of intrinsic atomic orbitals, and bond orders are Wiberg–Mayer indices in similar orbitals.", "spin_orbit_coupling": "Only degenerate radicals' first-order lowering is counted, from their PBE0 orbitals, or for a free atom from the DFT code's built-in PBE atom."}, "check_against_measurements": "This reaction counts as unchecked, as the check had too few cases like it. On 36 measured main-group bond enthalpies (nearly all to H, halogens or alkyls, and none of them to Ga or In), ωB97M-V is off by a mean of 10 kJ/mol (3.1%), and passes the marks that were set beforehand.", "check_of_the_search": "Of 139 random reactions that were searched again, with 2.5 times the effort and other random starts, 0 of 263 species and 2 of 32 saddles came out over 4 kJ/mol lower. The largest fall in a barrier was 41 kJ/mol (13%). The reaction enthalpies moved by a mean of 0.1 kJ/mol (0.04%). That leaves out 1 whose repeat hadn't ended.", "products_less_reactants": {"enthalpy_at_298_K_kJ_per_mol": {"ωB97M-V": 451.0, "PBE0-D3(BJ)": 422.6, "r²SCAN-D4": 413.8, "ωB97M(2)": 434.9}, "agreement": "The 4 values agree on its sign. They span 37 kJ/mol, or 8% of ωB97M-V's.", "its_parts_kJ_per_mol": {"ωB97M-V electronic energy": 460.8, "spin–orbit shift": 0.0, "PBE0-D3(BJ) zero-point energy": -9.4, "heating to 298 K": -0.4}, "PBE0-D3(BJ)_entropy_at_298_K_J_per_mol_K": 220, "ωB97M-V_Gibbs_energy_at_1_bar_kJ_per_mol": {"298 K": 385, "500 K": 338, "700 K": 290}, "D3(BJ)_dispersion's_part_of_PBE0's_value_kJ_per_mol": 32.7}, "the_broken_bond_in_PBE0-D3(BJ)": {"ligand": "guan", "binds": "by 2 of its 2 possible donor atoms", "distances_Å": {"Mg–N": [2.049, 2.05]}, "sum_of_those_bonds'_orders": 0.37, "ligand's_intrinsic_charge_e": -0.79, "ligand's_Bader_charge_e": -0.85, "electronic_energy_to_part_the_unrelaxed_fragments_kJ_per_mol": 498, "their_relaxation_afterwards_kJ_per_mol": {"the rest": -1, "the ligand": -66}}, "ceilings_on_the_rate": {"method": "A rough ceiling, as no path was searched: the equilibrium constant, times the rate at which the two products would rejoin if every collision of hard spheres 5 Å across did so, and at most kT/h. A barrier to rejoining, a change of spin or the need to line up makes the real rate lower, perhaps by powers of ten. It's the forward rate alone, in the high-pressure limit, so a small molecule at a reactor's pressure can be far slower, and a surface far faster. The rates aren't checked against measurements, and an error of 10 kJ/mol changes one 8-fold at 300 °C. The methods share their entropies, whose error can be tenfold too, and isn't in the spread.", "200 °C": {"log10_of_the_rate_per_s": {"ωB97M-V": -28.4, "PBE0-D3(BJ)": -25.3, "r²SCAN-D4": -24.3, "ωB97M(2)": -26.6}, "spread_across_methods_in_powers_of_ten": 4.1, "in_ωB97M-V": {"set_by": "the products' parting", "ΔH_kJ_per_mol": 449, "log10_of_the_prefactor_of_exp(−ΔH/RT)_per_s": 21.2}}, "300 °C": {"log10_of_the_rate_per_s": {"ωB97M-V": -19.7, "PBE0-D3(BJ)": -17.1, "r²SCAN-D4": -16.3, "ωB97M(2)": -18.2}, "spread_across_methods_in_powers_of_ten": 3.4, "in_ωB97M-V": {"set_by": "the products' parting", "ΔH_kJ_per_mol": 448, "log10_of_the_prefactor_of_exp(−ΔH/RT)_per_s": 21.2}}, "400 °C": {"log10_of_the_rate_per_s": {"ωB97M-V": -13.5, "PBE0-D3(BJ)": -11.3, "r²SCAN-D4": -10.6, "ωB97M(2)": -12.3}, "spread_across_methods_in_powers_of_ten": 2.9, "in_ωB97M-V": {"set_by": "the products' parting", "ΔH_kJ_per_mol": 447, "log10_of_the_prefactor_of_exp(−ΔH/RT)_per_s": 21.2}}}, "species": [{"species": "Mg(guan)2", "name": "bis(N,N'-diisopropyl-2-dimethylamidoguanidinato)magnesium", "formula": "C18H40MgN6", "spin": "singlet", "starts_relaxed": {"by the learned potential": 80, "by DFT, until clearly higher": 2}, "in_PBE0-D3(BJ)": {"bonds_to_the_centre": [{"ligand": "guan", "count": 2, "binds": "by 2 of its 2 possible donor atoms", "distances_Å": {"Mg–N": [2.049, 2.05]}, "sum_of_those_bonds'_orders": 0.37, "ligand's_intrinsic_charge_e": -0.79}], "angles_degrees": {"N–Mg–N": [66, 67, 133, 135, 136]}, "centre's_charge_e": {"intrinsic": 1.57, "Bader": 1.71}, "dipole_moment_D": 0.12, "highest_filled_level_eV": -5.59, "orbital_gap_eV": 5.34, "zero_point_energy_kJ_per_mol": 1523.1, "entropy_at_298_K_J_per_mol_K": 825, "strongest_harmonic_infrared_bands_[cm⁻¹,km/mol]": [[1528, 1272], [1567, 654], [3005, 319], [3036, 200], [3117, 269]], "atoms_Å": "Mg 0.000 0.000 0.000; C 0.460 3.118 -1.567; C 0.860 1.941 -2.442; C 2.378 1.817 -2.507; N 0.234 0.757 -1.890; C 0.468 -0.479 -2.340; N 0.758 -0.765 -3.657; C 1.757 -1.736 -4.012; C 0.254 0.037 -4.736; N 0.394 -1.433 -1.412; C -0.003 -2.791 -1.708; C -1.443 -3.011 -1.257; C 0.930 -3.770 -1.012; H 0.878 4.053 -1.945; H -0.626 3.213 -1.528; H 0.824 2.969 -0.545; H 0.498 2.158 -3.455; H 2.831 2.732 -2.895; H 2.781 1.631 -1.508; H 2.683 0.989 -3.150; H 1.349 -2.542 -4.633; H 2.566 -1.255 -4.578; H 2.185 -2.170 -3.112; H 0.998 0.742 -5.131; H -0.053 -0.619 -5.557; H -0.618 0.595 -4.403; H 0.032 -2.980 -2.786; H -1.773 -4.034 -1.455; H -1.534 -2.825 -0.182; H -2.117 -2.325 -1.774; H 0.635 -4.805 -1.200; H 1.961 -3.639 -1.345; H 0.908 -3.600 0.067; C -2.624 2.364 1.742; C -2.682 0.845 1.628; C -3.484 0.432 0.405; N -1.365 0.254 1.506; C -0.364 0.500 2.355; N -0.561 0.775 3.688; C -1.655 0.213 4.428; C 0.256 1.726 4.392; N 0.854 0.453 1.807; C 2.027 0.020 2.535; C 3.220 0.131 1.600; C 1.876 -1.409 3.046; H -2.068 2.676 2.628; H -3.628 2.792 1.802; H -2.124 2.785 0.865; H -3.219 0.464 2.507; H -4.502 0.823 0.449; H -3.010 0.815 -0.503; H -3.532 -0.655 0.327; H -1.295 -0.121 5.406; H -2.050 -0.652 3.899; H -2.470 0.929 4.597; H -0.386 2.449 4.907; H 0.877 2.270 3.684; H 0.901 1.255 5.143; H 2.234 0.661 3.400; H 3.335 1.157 1.246; H 4.143 -0.172 2.097; H 3.074 -0.513 0.727; H 1.721 -2.092 2.206; H 1.019 -1.496 3.716; H 2.768 -1.732 3.589"}}, {"species": "Mg(guan)", "name": "(N,N'-diisopropyl-2-dimethylamidoguanidinato)magnesium", "formula": "C9H20MgN3", "spin": "doublet", "⟨S²⟩_in_ωB97M-V": 0.751, "starts_relaxed": {"by the learned potential": 40, "by DFT, until clearly higher": 2}, "in_PBE0-D3(BJ)": {"bonds_to_the_centre": [{"ligand": "guan", "count": 1, "binds": "by 2 of its 2 possible donor atoms", "distances_Å": {"Mg–N": [2.06, 2.06]}, "sum_of_those_bonds'_orders": 0.36, "ligand's_intrinsic_charge_e": -0.86}], "angles_degrees": {"N–Mg–N": [66]}, "centre's_charge_e": {"intrinsic": 0.86, "Bader": 0.88}, "centre's_intrinsic_spin_population": 0.85, "dipole_moment_D": 3.38, "highest_filled_level_eV": -4.08, "orbital_gap_eV": 2.8, "zero_point_energy_kJ_per_mol": 761.3, "entropy_at_298_K_J_per_mol_K": 533, "strongest_harmonic_infrared_bands_[cm⁻¹,km/mol]": [[1445, 101], [1516, 497], [1566, 309], [3117, 131], [3126, 103]], "atoms_Å": "Mg 0.000 0.000 0.000; C 2.142 -1.278 -3.086; C 1.743 0.157 -2.759; C 0.465 0.534 -3.489; N 1.522 0.361 -1.341; C 2.414 0.032 -0.401; N 3.776 0.039 -0.611; C 4.401 0.951 -1.527; C 4.622 -1.001 -0.090; N 1.884 -0.300 0.776; C 2.575 -0.117 2.033; C 1.994 1.085 2.770; C 2.459 -1.371 2.885; H 2.281 -1.409 -4.161; H 3.071 -1.558 -2.587; H 1.362 -1.969 -2.756; H 2.531 0.818 -3.139; H 0.586 0.436 -4.570; H 0.182 1.564 -3.263; H -0.357 -0.117 -3.180; H 5.331 1.320 -1.085; H 3.749 1.804 -1.703; H 4.650 0.487 -2.491; H 5.117 -1.529 -0.914; H 4.024 -1.721 0.463; H 5.402 -0.607 0.571; H 3.636 0.092 1.861; H 2.098 1.992 2.171; H 0.930 0.929 2.969; H 2.495 1.247 3.728; H 1.406 -1.600 3.070; H 2.954 -1.244 3.850; H 2.899 -2.234 2.382"}}, {"species": "guan", "name": "the neutral radical of the N,N'-diisopropyl-2-dimethylamidoguanidinato ligand", "formula": "C9H20N3", "smiles": "CC(C)[N]C(=NC(C)C)N(C)C", "spin": "doublet", "⟨S²⟩_in_ωB97M-V": 0.786}], "run_times": ["search over shapes, conformers and spins, with the learned potential OrbMol-v2, 3 runs (32 to 65 atoms): 256 to 1,863 s each on 4 vCPUs (AMD EPYC).", "PBE0-D3(BJ) relaxations and vibrations, in the DFT code (65 atoms): 833 s on 32 vCPUs (AMD EPYC).", "single points in four functionals, with PBE0's charges and bond orders, in the DFT code (65 atoms): 988 s on 32 vCPUs (Intel Xeon).", "PBE0-D3(BJ) relaxations and vibrations, in the DFT code, 2 runs (32 to 33 atoms): 231 to 484 s each on 16 vCPUs (AMD EPYC).", "single points in four functionals, with PBE0's charges and bond orders, in the DFT code, 2 runs (32 to 33 atoms): 90 to 198 s each on 16 vCPUs (AMD EPYC).", "PBE0-D3(BJ) single points of the two unrelaxed fragments, in the DFT code (33 atoms): 28 s on 16 vCPUs (AMD EPYC)."]}